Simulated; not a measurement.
{"formula": "C8H7ClN2", "space_group": "C2/c", "property": "effective masses", "method": {"name": "r²SCAN+rVV10 without spin–orbit coupling or phonons, as the bare bands' conductivity masses, averaged over each edge's carriers at 300 K", "program": "The DFT code and BoltzTraP2 26.3.1"}, "notes": ["A carrier's mass is the harmonic mean over directions.", "The distance to the next band is the least at one k-point, among the states within 0.1 eV of the edge.", "Coordinates of k are in the reciprocal axes of the conventional cell.", "The remaining notes are on the crystal's structure and ground state.", "In a crystal of molecules, the gap in r²SCAN+rVV10 was typically 35 to 45% narrower than by G₀W₀ in our tests."], "values": {"electron_mass_mₑ": 5.6, "electron_masses_by_direction_mₑ": {"along b": 3.1, "at 18° from a": 7.3, "at 18° from the normal to the ab plane": 14}, "electron_density_of_states_mass_mₑ": 6.1, "effective_density_of_conduction_states_at_300_K_per_cm3": 3.8e+20, "conduction_bottom_at": "zone-boundary point k = (1, 0, 0)", "distance_to_the_next_conduction_band_eV": 0.0, "hole_mass_mₑ": 4.9, "hole_masses_by_direction_mₑ": {"along b": 1.9, "at 3° from a": 15, "at 3° from the normal to the ab plane": 36}, "hole_density_of_states_mass_mₑ": 5.8, "effective_density_of_valence_states_at_300_K_per_cm3": 3.5e+20, "valence_top_at": "zone-boundary point k = (1, 0, 0)", "distance_to_the_next_valence_band_eV": 0.0}, "structure": {"cell": {"a": 16.863, "b": 5.919, "c": 15.58, "beta": 101.09}, "sites": [["C", "8f", 0.048, 0.1648, 0.3925], ["C", "8f", 0.1072, 0.4926, 0.9573], ["C", "8f", 0.1635, 0.309, 0.6618], ["C", "8f", 0.1737, 0.107, 0.62], ["C", "8f", 0.1907, 0.2781, 0.3884], ["C", "8f", 0.2024, 0.074, 0.3476], ["C", "8f", 0.2243, 0.4695, 0.6773], ["C", "8f", 0.2467, 0.0637, 0.5949], ["H", "8f", -0.0028, 0.2367, 0.4169], ["H", "8f", 0.0314, 0.1424, 0.3218], ["H", "8f", 0.0644, 0.0025, 0.4241], ["H", "8f", 0.1259, 0.0173, 0.1067], ["H", "8f", 0.1551, 0.0521, 0.8351], ["H", "8f", 0.2149, 0.372, 0.2085], ["H", "8f", 0.2455, 0.4058, 0.9378], ["N", "8f", 0.1003, 0.3298, 0.997], ["N", "8f", 0.116, 0.323, 0.4128], ["Cl", "8f", 0.0728, 0.3595, 0.6961]], "relaxed_in": "r²SCAN+rVV10", "starting_structure": "a measured one from the Crystallography Open Database"}, "ground_state": {"method": "r²SCAN+rVV10", "program": "dft", "energy_above_hull_meV_per_atom": 330, "magnetic_order": "none"}, "notes_on_the_results": {"notes": ["The remaining notes are on the crystal's structure and ground state.", "Its volume ends 8% smaller than in the measured structure from which it began. The calculation leaves out thermal and zero-point expansion."], "on_the_method": {"known_error": "We have no test on crystals of molecules or on bands as narrow as its electrons' and holes', whose masses depend strongly on the functional, and whose real carriers often hop as small polarons."}}, "run_times": {"this_property": ["r²SCAN+rVV10 single point with band energies, 5 runs (72 atoms, 16 k-points): from 10 s (bands at 28 k-points) to 2.0 min (bands at 320 k-points) on 16 vCPUs, summing to 5.2 min.", "BoltzTraP2, band interpolation and Boltzmann transport (72 atoms, 8 bands, 324 irreducible k-points): 4 s on 4 vCPUs (AMD EPYC).", "Together these used 83 vCPU-minutes."]}}